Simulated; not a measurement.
{"formula": "TiNi3Pt4", "space_group": "I4/mmm", "property": "Bader charges", "method": {"name": "r²SCAN, with Bader's analysis of the density", "program": "our DFT code", "known_error": "In our tests on over 100 crystals, our DFT code's and VASP's mean charges of an element differed by 0.01 e in the median, and by about 0.3 e at most, in perchlorates, where our DFT code's match a calculation with all the electrons."}, "notes": ["Sites are numbered by element in the order of the structure's list, and are given only where an element's atoms differ by 0.05 e or more.", "A Bader charge is not an oxidation state: in a salt it's usually smaller, and in an alloy it also counts how the atoms share the space.", "Our own script averages the atoms' charges, and gives any maximum of the density on a bond between two like atoms of a non-metal or metalloid to those atoms.", "Electrons between the atoms, as in an electride, count as an atom's unless the density has a maximum there.", "The values leave out spin–orbit coupling.", "The remaining notes are on the crystal's structure and ground state.", "r²SCAN can give a metal moments that are too large, or that the real one lacks, and can choose the wrong order."], "structure": {"cell": {"a": 3.848, "c": 14.64}, "sites": [["Ti", "2a", 0, 0, 0], ["Ni", "2b", 0, 0, 0.5], ["Ni", "4e", 0, 0, 0.253], ["Pt", "8g", 0, 0.5, 0.1257]], "relaxed_in": "r²SCAN", "starting_structure": "a calculated one from the Alexandria database"}, "values": {"mean_charges_e": {"Ti": 1.66, "Ni": 0.3, "Pt": -0.64}, "charges_of_unlike_sites_e": {"Ni1": 0.15, "Ni2": 0.37}, "mean_basin_volumes_Å3": {"Ti": 8.5, "Ni": 10.4, "Pt": 17.1}}, "ground_state": {"method": "r²SCAN", "program": "our DFT code", "energy_above_hull_meV_per_atom": 30, "magnetic_order": "ferromagnetic"}, "run_times": {"this_property": ["Our DFT code, r²SCAN single point with Bader charges (8 atoms, 800 k-points, spin-polarised): 90 s on 4 vCPUs (AMD EPYC)."]}}